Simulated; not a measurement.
{"formula": "Zr3TiRh2", "space_group": "P4/mmm", "property": "Bader charges", "method": {"name": "r²SCAN, with Bader's analysis of the density", "program": "our DFT code", "known_error": "In our tests on over 100 crystals, our DFT code's and VASP's mean charges of an element differed by 0.01 e in the median, and by about 0.3 e at most, in perchlorates, where our DFT code's match a calculation with all the electrons."}, "notes": ["Sites are numbered by element in the order of the structure's list, and are given only where an element's atoms differ by 0.05 e or more.", "A Bader charge is not an oxidation state: in a salt it's usually smaller, and in an alloy it also counts how the atoms share the space.", "Our own script averages the atoms' charges, and gives any maximum of the density on a bond between two like atoms of a non-metal or metalloid to those atoms.", "Electrons between the atoms, as in an electride, count as an atom's unless the density has a maximum there."], "caution": "The crystal's structure or ground state is in some doubt; see the notes after the results.", "structure": {"cell": {"a": 3.339, "c": 9.964}, "sites": [["Zr", "1a", 0, 0, 0], ["Zr", "2g", 0, 0, 0.3208], ["Ti", "1d", 0.5, 0.5, 0.5], ["Rh", "2h", 0.5, 0.5, 0.1555]], "relaxed_in": "r²SCAN", "starting_structure": "a calculated one from the Alexandria database"}, "values": {"mean_charges_e": {"Zr": 1.07, "Ti": 0.15, "Rh": -1.68}, "charges_of_unlike_sites_e": {"Zr1": 1.6, "Zr2": 0.8}, "mean_basin_volumes_Å3": {"Zr": 16.3, "Ti": 16.8, "Rh": 22.7}}, "ground_state": {"method": "r²SCAN", "program": "our DFT code", "energy_above_hull_meV_per_atom": 65, "magnetic_order": "antiferromagnetic"}, "notes_on_the_results": {"notes": ["The remaining notes are on the crystal's structure and ground state.", "Only some starts reach its moments, and DFT often gives such a metal moments that the real one lacks, so this one's may not be real."]}, "run_times": {"this_property": ["Our DFT code, r²SCAN single point with Bader charges (12 atoms, 512 k-points, spin-polarised): 32 s on 16 vCPUs (Intel Xeon)."]}}